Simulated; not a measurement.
{"formula": "LaBi3Cr4O12", "space_group": "Pm", "property": "magnetic ground state among collinear orders", "method": {"name": "r²SCAN+U (U = 1 eV on Cr)", "program": "dft", "known_error": "On oxides and halides with a U in our tests, it told rightly whether a magnet has a net moment or is an antiferromagnet in 158 of 184, missed measured ordered moments by 0.3 μB on average, and gave an order to 10 of 11 that really have none. Its competing phases and elements may have used one too. Put on one zero, their energies agreed within 0.13 meV per atom in nine of ten, but about one magnetic run in fifty ended in another state."}, "notes": ["The moments are spins alone, and a site's is that within a sphere whose radius is about 0.4 of its atom's shortest bond.", "A label such as Cr1 counts that element's sites, in the structure's order.", "The values with spin–orbit coupling rest on a further run, with no atom moved and the spins started along c. All the others leave it out.", "In our tests on oxides, the gap in r²SCAN with a U missed measured ones by 0.5 eV on average, and was about as often too wide as too narrow.", "With spin–orbit coupling a gap in r²SCAN+U is usually too narrow, so it needn't be nearer the real one than the gap without."], "caution": "Some of these results are doubtful; see the notes after them.", "values": {"magnetic_order": "antiferromagnetic", "kind_of_order_is_decided_in_this_method": true, "net_moment_μB_per_formula_unit": 0.0, "site_moments_μB": {"Cr1": [2.39, -2.39], "Cr2": [2.4, -2.4]}, "with_spin_orbit": {"sizes_of_spin_moments_μB": {"Cr": 2.39}}, "without_it_on_the_same_k_points": {"sizes_of_spin_moments_μB": {"Cr": 2.4}}, "list_of_orders": [{"order": "the ground state's order (spins opposed in all of the Cr1–Cr1 pairs at 3.86 Å, all of the Cr2–Cr2 pairs at 3.86 Å, all of the Cr1–Cr2 pairs at 3.88 Å and all of the Cr1–Cr1 pairs at 3.90 Å)", "energy_meV_per_magnetic_atom": -35}, {"order": "spins opposed in none of the Cr1–Cr1 pairs at 3.86 Å, none of the Cr2–Cr2 pairs at 3.86 Å, all of the Cr1–Cr2 pairs at 3.88 Å and all of the Cr1–Cr1 pairs at 3.90 Å", "energy_meV_per_magnetic_atom": -33}, {"order": "spins opposed in all of the Cr1–Cr1 pairs at 3.86 Å, all of the Cr2–Cr2 pairs at 3.86 Å, all of the Cr1–Cr2 pairs at 3.88 Å and none of the Cr1–Cr1 pairs at 3.90 Å", "energy_meV_per_magnetic_atom": -29}, {"order": "parallel spins", "energy_meV_per_magnetic_atom": 0}]}, "structure": {"cell": {"a": 5.436, "b": 7.759, "c": 5.552, "beta": 90.21}, "sites": [["La", "1a", -0.0012, 0, -0.0051], ["Bi", "1a", 0.4836, 0, 0.5036], ["Bi", "1b", 0.496, 0.5, 0.4106], ["Bi", "1b", 0.9814, 0.5, 0.9097], ["Cr", "2c", 0.4892, 0.251, 0.9578], ["Cr", "2c", 0.991, 0.2511, 0.4571], ["O", "1a", 0.5596, 0, 0.9348], ["O", "1a", 0.9052, 0, 0.4442], ["O", "1b", 0.0765, 0.5, 0.4778], ["O", "1b", 0.4045, 0.5, 0.9861], ["O", "2c", 0.1971, 0.2137, 0.7487], ["O", "2c", 0.2852, 0.2069, 0.2511], ["O", "2c", 0.6967, 0.2925, 0.6659], ["O", "2c", 0.7868, 0.2913, 0.1631]], "relaxed_in": "r²SCAN+U (U = 1 eV on Cr)", "starting_structure": "a guess, made by putting other elements into another crystal's structure, and relaxing or resizing it with learned potentials"}, "ground_state": {"method": "r²SCAN+U", "program": "dft", "energy_above_hull_meV_per_atom": 18}, "notes_on_the_results": {"notes": ["By their coarse meshes of k-points, the list's energies can be several meV off.", "Spins are opposed in all of the Cr2–Cr2 pairs at 3.86 Å and in all of the Cr1–Cr1 pairs at 3.86 Å. The spins form alternating (011) layers, 2.3 Å apart. The pairs that O bridges at over 140° are Cr–O–Cr at 3.88 Å (152 to 157°), all opposed.", "This is the lowest state found from 35 collinear starts. The list's distances and energies, per Cr, are from rougher runs with fewer k-points, on the structure relaxed from parallel spins. With the two compared states relaxed and with the full k-points, this state lies 37 meV per Cr below parallel spins. The list leaves out further states, from −27 up."]}}